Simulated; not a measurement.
{"formula": "Ca3Ni2Zn7", "space_group": "R-3m", "property": "electric field gradients and quadrupole couplings", "method": {"name": "r²SCAN", "program": "our DFT code", "known_error": "In our tests on 74 crystals, 83 quadrupole couplings of various elements lay typically 10% from the measured ones, and within 25% four times in five, though small ones can be far off."}, "notes": ["The gradients are for atoms at rest. Vzz is the tensor's principal value of largest size. A coupling is the size of eQVzz/h, for the isotope's tabulated quadrupole moment Q (Stone, IAEA, INDC(NDS)-0833, 2021). A site's number counts its element's sites in the structure's order.", "The gradient at Ni is less sure than the known error says. In our repeats of gradients over 0.3 × 10²¹ V/m² that passed our other checks, our DFT code's and VASP's sizes differed by over a quarter at 17 of 48 sites of Ni and 12 of 44 of Ir, against 4% of all others."], "caution": "Some of these results are doubtful; see the notes after them.", "values": {"sites": {"Ca1": {"Vzz_1e21_V_per_m2": 3.78, "asymmetry": 0.0, "isotope": "43Ca", "quadrupole_coupling_size_MHz": 3.73, "highest_NQR_line_MHz": 0.799}, "Ca2": {"Vzz_1e21_V_per_m2": 0.81, "asymmetry": 0.0, "isotope": "43Ca", "quadrupole_coupling_size_MHz": 0.797, "highest_NQR_line_MHz": 0.171}, "Ni": {"Vzz_1e21_V_per_m2": 1.11, "asymmetry": 0.0, "isotope": "61Ni", "quadrupole_coupling_size_MHz": 4.35, "highest_NQR_line_MHz": 2.17}, "Zn1": {"Vzz_1e21_V_per_m2": 1.45, "asymmetry": 0.0, "Vzz_axis": "along c", "isotope": "67Zn", "quadrupole_coupling_size_MHz": 4.27, "highest_NQR_line_MHz": 1.28}, "Zn2": {"Vzz_1e21_V_per_m2": 3.65, "asymmetry": 0.32, "Vzz_axis": "at right angles to c", "isotope": "67Zn", "quadrupole_coupling_size_MHz": 10.8, "highest_NQR_line_MHz": 3.17}}}, "structure": {"cell": {"a": 5.387, "c": 25.004}, "sites": [["Ca", "3a", 0, 0, 0], ["Ca", "6c", 0, 0, 0.1447], ["Ni", "6c", 0, 0, 0.3316], ["Zn", "3b", 0, 0, 0.5], ["Zn", "18h", 0.1641, 0.8359, 0.4097]], "relaxed_in": "r²SCAN", "starting_structure": "a calculated one from the Alexandria database"}, "ground_state": {"method": "r²SCAN", "program": "our DFT code", "energy_above_hull_meV_per_atom": 55, "magnetic_order": "none"}, "notes_on_the_results": {"notes": ["At Ca1, Ca2 and Ni, a coarser mesh of k-points may change the gradient by up to a quarter, or by 0.04 × 10²¹ V/m² where it is small."]}, "run_times": {"this_property": ["Our DFT code, r²SCAN single point with electric field gradients (12 atoms, 864 k-points): 13 s on 16 vCPUs (AMD EPYC).", "Our DFT code, r²SCAN single point with electric field gradients (12 atoms, 500 k-points): 31 s on 4 vCPUs (AMD EPYC).", "Together these used 5.5 vCPU-minutes."]}}